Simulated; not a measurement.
{"formula": "CaY2Zr3N6", "space_group": "C2/m", "property": "relaxed structure and formation energy", "method": {"name": "r²SCAN", "program": "dft", "known_error": "On compounds other than oxides and halides in our tests, it missed measured formation enthalpies by 0.06 eV per atom and volumes by 1.6% on average. Its competing phases and elements may have used any of our builds. Put on one zero, their energies agreed within 0.13 meV per atom in nine of ten, but about one magnetic run in fifty ended in another state."}, "notes": ["A learned potential took the relaxation's first steps, and DFT finished it. No distortion of lower symmetry was looked for, except any that an order of spins or orbitals brings, so the crystal may be unstable against one.", "The hull is built from a list of measured and predicted phases of these elements, in the same method. Most of those were relaxed by a learned potential and then loosely by DFT, which in a few left the potential's cell as it was.", "In our tests the cohesive energies of 22 transition metals missed by 0.4 eV per atom on average, and a compound carries its elements' errors in proportion.", "The states at the Fermi level are averaged over about 0.1 eV.", "A label such as Zr1 counts that element's sites, in the structure's order.", "Our list of phases has no other structure of this formula, so none was compared."], "structure": {"cell": {"a": 14.596, "b": 3.318, "c": 6.722, "beta": 104.3}, "sites": [["Ca", "2a", 0, 0, 0], ["Y", "4i", 0.3344, 0, 0.6694], ["Zr", "2c", 0, 0, 0.5], ["Zr", "4i", 0.3346, 0, 0.1666], ["N", "4i", 0.1626, 0, 0.5931], ["N", "4i", 0.173, 0, 0.0727], ["N", "4i", 0.4949, 0, 0.2681]], "relaxed_in": "r²SCAN", "before_relaxation": {"source": "a calculated one from the Alexandria database", "space_group": "C2/m", "cell": {"a": 14.685, "b": 3.339, "c": 6.757, "beta": 104.28}, "sites": [["Ca", "2a", 0, 0, 0], ["Y", "4i", 0.3344, 0, 0.6694], ["Zr", "2c", 0, 0, 0.5], ["Zr", "4i", 0.3347, 0, 0.1667], ["N", "4i", 0.1628, 0, 0.5925], ["N", "4i", 0.1726, 0, 0.0729], ["N", "4i", 0.4952, 0, 0.2671]]}}, "values": {"formation_energy_eV_per_atom": -1.913, "energy_above_hull_meV_per_atom": 0, "cohesive_energy_eV_per_atom": 6.59, "band_gap_eV": 0.0, "states_at_fermi_level_per_eV_per_atom": 0.2, "unenhanced_sommerfeld_coefficient_mJ_per_K2_per_mol_of_atoms": 0.46, "density_g_per_cm3": 6.06, "volume_Å3_per_atom": 13.14, "magnetic_order": "none", "dimensions_of_bonding": 3, "is_polar": false, "nearest_neighbours_Å": {"Zr–N": 2.27, "Y–N": 2.42, "Ca–N": 2.45}, "neighbours": {"Ca": "6 N (2 at 2.45 and 4 at 2.46 Å) [CaN₆ octahedron, angles 85 to 95°]", "Y": "6 N (3 at 2.42 and 3 at 2.43 Å), 2 Ca at 3.30 Å, 4 Y (2 at 3.32 and 2 at 3.35 Å) and 6 Zr (1 at 3.34, 2 at 3.35 and 3 at 3.38 Å) [YN₆ octahedron, angles 86 to 96°]", "Zr1 and Zr2": "6 N at 2.27 to 2.31 Å, 6 Zr at 3.31 to 3.34 Å, 4 Y at 3.34 to 3.38 Å and 2 Ca at 3.34 to 3.36 Å [ZrN₆ octahedron, angles 86 to 94°]", "N1": "3 Zr (1 at 2.30 and 2 at 2.31 Å) and 3 Y at 2.43 Å", "N2": "3 Zr at 2.29 Å, 2 Y at 2.42 Å and 1 Ca at 2.45 Å", "N3": "3 Zr at 2.27 Å, 1 Y at 2.42 Å and 2 Ca at 2.46 Å"}, "shortest_distances_of_other_pairs_Å": {"Ca–Ca": 3.32}, "lowest_mixture_of_other_formulas": [{"formula": "CaZr2N3", "space_group": "P-3m1", "share_of_atoms": 0.5, "formation_energy_eV_per_atom": -1.836, "structure_is_from": "our own calculations"}, {"formula": "YZrN2", "space_group": "R-3m", "share_of_atoms": 0.25, "formation_energy_eV_per_atom": -1.974, "structure_is_from": "Alexandria"}, {"formula": "Y5ZrN6", "space_group": "C2/m", "share_of_atoms": 0.25, "formation_energy_eV_per_atom": -1.976, "structure_is_from": "Alexandria"}], "energy_above_that_mixture_meV_per_atom": -7}, "notes_on_the_results": {"notes": ["Through its 6 N, Ca shares edges with 2 Ca, 4 Y and 6 Zr, and corners with 6 Zr. Through its 6 N, Y shares edges with 2 Ca, 4 Y and 6 Zr, and corners with 6 Zr. Through its 6 N, Zr1 shares edges with 2 Ca, 4 Y and 6 Zr, and corners with 4 Ca and 2 Y. Through its 6 N, Zr2 shares edges with 2 Ca, 4 Y and 6 Zr, and corners with 1 Ca and 5 Y.", "The formation energy is relative to fcc Ca, hcp Y (ferromagnetic in r²SCAN, unlike the real metal; the moments lower that metal by about 40 meV per Y atom), ω-Zr (lower in r²SCAN than its usual form) and N₂ molecules.", "No lower state came from starting with parallel spins."]}, "run_times": {"relaxation_and_ground_state": ["The learned potential PET-MAD, first guess at the structure, which DFT may not use (12 atoms): 14 s on 4 vCPUs (AMD EPYC).", "r²SCAN single point, 2 runs (12 atoms): 15 s (240 k-points, light settings) and 17 s (60 k-points, spin-polarised) on 4 vCPUs (AMD EPYC).", "r²SCAN single point, 3 runs (12 atoms): from 9 s (240 k-points, spin-polarised, light settings) to 10 s (600 k-points) on 16 vCPUs (AMD EPYC), summing to 29 s.", "r²SCAN relaxation (12 atoms, 288 k-points, 5 steps): 13 s on 16 vCPUs (AMD EPYC).", "r²SCAN single point with band energies (12 atoms, 288 k-points, bands at 404 k-points): 11 s on 16 vCPUs (AMD EPYC).", "Together these used 17 vCPU-minutes."]}}